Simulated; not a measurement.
{"subject": "A step of wet etching: the Si–O bond of Si(CH₃)(OH)₂–OSiH₃, attacked in water by OH⁻, with 1 further water molecule", "context": "The cluster is a free molecule that stands for one site of a low-k organosilicate, with no lattice to hold it. The etchant is met in TMAH, KOH and ammonia baths. Clusters and etchants are crossed systematically, so this needn't be a workable etch, and one step's rate isn't a film's etch rate.", "cluster_smiles": "C[Si:1](O)(O)[O:2][SiH3]", "etchant_smiles": "[OH-:3]", "numbered_atoms": "1 is the centre, 2 leaves it, and 3 or an atom like it attacks. Protons on N, O, S and halogens are free to move, so the names are of the starting forms.", "total_charge": -1, "method": {"search": "A learned potential (OrbMol-v2), with a correction for the solvent that we fitted to DFT, searched at random for the complexes, intermediates and saddles, with protons passing directly or by way of the other molecules. It kept only paths on which the named etchant breaks the named bond, though a water may bind the centre too, and which leave the cluster's other bonds whole. So an attack by another of the molecules, on another bond or on a capping group may be faster. Most of that search ran on a quicker network that we taught to copy the potential, which then refined the lowest. All structures are closed shells, so no path by way of radicals, or of the solid's own electrons and holes, was searched.", "structures_and_vibrations": "B3LYP-D4 in PySCF, in a C-PCM continuum of water with SMD's radii (but at least 2 Å for metals), then converged the lowest candidates, followed each saddle downhill to both its ends by relaxations in short steps, and gave the vibrations, by differences of its forces. Its basis is def2-SVP on H to F, and def2-TZVP on heavier atoms without the main groups' f functions, with diffuse functions on N, chalcogens and halogens. Every structure, vibration and energy here is from DFT or beyond. ", "energies": "Final energies are single points by PySCF, in the def2-TZVPD basis with density fitting, in SMD's continuum of water at 25 °C, with SMD18's radii for Br and I and at least 2 Å for each metal. Elements past Kr have def2's scalar-relativistic core potentials, and there is no other relativity, no spin–orbit coupling and no counterpoise correction. The second continuum is C-PCM, with 1.2 times the van der Waals radii (1.32 Å for H, and at least 2.4 Å for metals) and no surface tensions. The values in a vacuum are on the same structures. There most ions with two or more negative charges don't bind their last electrons, which only the basis holds in. CCSD(T) is a composite estimate of its basis limit in a vacuum, with ωB97M-V's solvation energy added: Hartree–Fock in quadruple zeta, MP2's correlation extrapolated from triple and quadruple zeta (both by PySCF), and Psi4's DLPNO-CCSD(T) less its local MP2 in triple zeta, with its normal cut-offs, but for a tight one on pairs and looser ones on triples. The bases are jun-cc-pV(n+d)Z for H, B to F and Al to Cl, cc-pwCVnZ for the d block, and aug-cc-pwCVnZ less its highest diffuse shell for the heavier p block, with core potentials from Cu on. The d block's outer cores and the heavier p block's d shells are correlated, and other cores are frozen. On 14 small reactions of ours, the local approximation was 0.014 eV (0.6% of their mean size) from canonical CCSD(T) on average, and at most 0.04 eV (3%), and bound every complex a little too weakly. ωB97M-V was repeated in def2-QZVPPD, as a check of the basis. Psi4 repeated ωB97M-V as a second code, with PCMSolver's IEF-PCM on the same spheres, in the median of five tilings. It began from PySCF's orbitals in a small basis, and took from PySCF SMD's surface tensions and any core potentials' integrals.", "charges_and_bond_orders": "Charges, Wiberg's bond orders (both in intrinsic atomic orbitals) and frontier levels are ωB97M-V's in SMD. Atoms are numbered by their lines in that point's own structure, and angles are in degrees.", "free_energies": "A free energy adds to each method's energy the zero-point and thermal terms of a rigid rotor and harmonic oscillator, with Grimme's free-rotor entropy for soft modes, at 1 mol/L. Each state is the lowest arrangement that was found for it, with no symmetry number or entropy of conformers, so values are for one bond. Changes of conformer and of hydrogen bonds, the moves of protons away from an intermediate's centre or within the reactants' and products' complexes, and a metal's uptake of water are all taken to be fast.", "barriers_and_rates": "The barrier is the largest rise in free energy along the path, from the separate reactants, their complex, or any intermediate that is reached before that rise's top. B3LYP-D4, with estimated thermal terms, judges which minima off the path are so reached. But where such a minimum seemed deep enough to raise the barrier, and its way in lay within about 30 kJ/mol of that top, ωB97M-V at 25 °C settles it for all methods. Every method's barrier is along the path that is lowest by ωB97M-V, which needn't be its own lowest. Rates are Eyring's, with no tunnelling or recrossing. The continuum is that of pure water at 25 °C at every temperature, which is a rough stand-in for a hot or concentrated bath, and its own entropy is counted in the energy. Bringing molecules together costs a gas's entropy here, so a barrier from the separate reactants probably grows too fast with temperature, by roughly 15 kJ/mol in 100 K, and these rates give no reliable activation energy."}, "known_errors": "These calculations missed their check against measurements, in every method. On 31 measured rates of molecules in water, ωB97M-V's barriers are 13 kJ/mol (17%) off on average, which is over a hundredfold in rate. It orders 49 of 53 clearly different pairs of molecules' rates rightly, but its differences are about as far off as the measured ones are large. Against 19 etch rates of Si, Ge and their compounds, each taken as one site's barrier, it's 27 kJ/mol (30%) off, and orders only 16 of 21 clear pairs rightly, so it doesn't predict selectivities. Its 22 activation energies are 30 kJ/mol (51%) too low on average. No molecule tested an oxidation, fluoride's attack on Si, or any bond of Si or Ge but Si–O, and nothing tested HfO₂, ZrO₂, a low-k film or any III–V compound but AlN. For Si–O bonds, ωB97M-V's barriers are 13 kJ/mol (19%) too high on average for four methylsiloxanes with H₃O⁺ and OH⁻, but 30 (30%) too low against six etch rates of silica. The continuum alone hydrates a small ion too weakly, so with few waters the separate reactants lie too high, by tens of kJ/mol where there are none, and the levels above them are too low. The barrier can still be much higher, with so little water to carry a proton or hydrate the group that leaves. Water's own path also runs in such a bath, so a barrier above water's doesn't mean that this etchant slows the step. In our own tests, three new searches in place of the one, with an earlier and less thorough way of following them up, moved 102 barriers by 4 kJ/mol (6%) on average, 13 of them by over 10, and by at most 26. Converging and vibrating the structures again in a triple-zeta basis on every atom moved 21 smaller cases' barriers by 1.2 kJ/mol (1.4%) on average, and by at most 4. The forces leave out the grid's response. Adding it, on a finer grid, moved 34 structures' free energies by 0.3 kJ/mol on average (0.4% of a typical barrier), and by at most 3.", "separate_reactants": {"about": "The zero of every level is the cluster alone at 1 mol/L, and the etchant together with its waters at 1 mol/L, each in the continuum.", "cluster": {"centre": "Si2", "centre's_charge": 1.86, "centre's_neighbours": [{"atoms": "Si2–O5", "group": "O(Si), which leaves", "length_ang": 1.635, "bond_order": 0.72, "charge": -1.02, "hydrogen_bonds_accepted": 0}, {"atoms": "Si2–C1", "group": "CH₃", "length_ang": 1.839, "bond_order": 0.8, "charge": -0.94, "angle_from_the_leaving_atom": 112}, {"atoms": "Si2–O3", "group": "OH", "length_ang": 1.648, "bond_order": 0.75, "charge": -0.91, "hydrogen_bonds_accepted": 0, "angle_from_the_leaving_atom": 110}, {"atoms": "Si2–O4", "group": "OH", "length_ang": 1.653, "bond_order": 0.74, "charge": -0.92, "hydrogen_bonds_accepted": 0, "angle_from_the_leaving_atom": 104}], "highest_filled_eV": -10.98, "lowest_empty_eV": 0.73}, "etchant_with_its_waters": {"molecules": "OH⁻ + H₂O", "highest_filled_eV": -9.357}}, "mechanism": "associative: the centre takes a new group, and the bond breaks afterwards", "lowest_path_found": [{"point": "the reactants' complex", "molecules": "Si₂CH₇O₃⁻ + 2 H₂O", "free_energy_at_25_C_kJ_per_mol": {"ωB97M-V": -24.1, "PBE0-D3(BJ)": -26.7, "r²SCAN-D4": -30.3, "LC-ωPBE-D3(BJ)": -20.0, "CCSD(T)": -24.8, "ωB97M-V in C-PCM": -35.0}, "energy_without_thermal_terms_by_ωB97M-V_kJ_per_mol": -79.6, "centre": "Si2", "centre's_charge": 1.77, "centre's_neighbours": [{"atoms": "Si2–O5", "group": "O(Si), which leaves", "length_ang": 1.687, "bond_order": 0.63, "charge": -1.04, "hydrogen_bonds_accepted": 0}, {"atoms": "Si2–C1", "group": "CH₃", "length_ang": 1.86, "bond_order": 0.77, "charge": -0.94, "angle_from_the_leaving_atom": 106}, {"atoms": "Si2–O3", "group": "O", "length_ang": 1.592, "bond_order": 1.0, "charge": -1.15, "hydrogen_bonds_accepted": 1, "angle_from_the_leaving_atom": 110}, {"atoms": "Si2–O4", "group": "OH", "length_ang": 1.669, "bond_order": 0.71, "charge": -0.96, "hydrogen_bonds_accepted": 0, "angle_from_the_leaving_atom": 105}]}, {"point": "saddle 1", "what": "Between the two ends of its descents, Si2–O7 forms and H12 moves from O7 to O3.", "unstable_mode_per_cm": "185i", "that_mode_mostly_changes": ["Si2–O7"], "free_energy_at_25_C_kJ_per_mol": {"ωB97M-V": 28.7, "PBE0-D3(BJ)": 31.4, "r²SCAN-D4": 24.1, "LC-ωPBE-D3(BJ)": 35.7, "CCSD(T)": 31.2, "ωB97M-V in C-PCM": 11.8}, "energy_without_thermal_terms_by_ωB97M-V_kJ_per_mol": -29.7, "centre": "Si2", "centre's_charge": 1.79, "centre's_neighbours": [{"atoms": "Si2–O5", "group": "O(Si), which leaves", "length_ang": 1.7, "bond_order": 0.61, "charge": -1.04, "hydrogen_bonds_accepted": 0}, {"atoms": "Si2–C1", "group": "CH₃", "length_ang": 1.866, "bond_order": 0.77, "charge": -0.93, "angle_from_the_leaving_atom": 101}, {"atoms": "Si2–O3", "group": "OH", "length_ang": 1.672, "bond_order": 0.72, "charge": -0.94, "hydrogen_bonds_accepted": 0, "angle_from_the_leaving_atom": 96}, {"atoms": "Si2–O4", "group": "OH", "length_ang": 1.662, "bond_order": 0.73, "charge": -0.93, "hydrogen_bonds_accepted": 0, "angle_from_the_leaving_atom": 97}, {"atoms": "Si2–O7", "group": "OH", "length_ang": 2.342, "bond_order": 0.23, "charge": -0.98, "hydrogen_bonds_accepted": 1, "angle_from_the_leaving_atom": 173}]}, {"point": "intermediate 1", "what": "an adduct", "molecules": "Si₂CH₉O₄⁻ + H₂O", "free_energy_at_25_C_kJ_per_mol": {"ωB97M-V": 1.1, "PBE0-D3(BJ)": 7.4, "r²SCAN-D4": 1.8, "LC-ωPBE-D3(BJ)": 7.3, "CCSD(T)": 0.8, "ωB97M-V in C-PCM": -13.5}, "energy_without_thermal_terms_by_ωB97M-V_kJ_per_mol": -59.4, "centre": "Si2", "centre's_charge": 1.77, "centre's_neighbours": [{"atoms": "Si2–O5", "group": "O(Si), which leaves", "length_ang": 1.809, "bond_order": 0.5, "charge": -1.05, "hydrogen_bonds_accepted": 0}, {"atoms": "Si2–C1", "group": "CH₃", "length_ang": 1.885, "bond_order": 0.74, "charge": -0.92, "angle_from_the_leaving_atom": 92}, {"atoms": "Si2–O3", "group": "OH", "length_ang": 1.706, "bond_order": 0.67, "charge": -0.92, "hydrogen_bonds_accepted": 0, "angle_from_the_leaving_atom": 89}, {"atoms": "Si2–O4", "group": "OH", "length_ang": 1.706, "bond_order": 0.68, "charge": -0.93, "hydrogen_bonds_accepted": 0, "angle_from_the_leaving_atom": 88}, {"atoms": "Si2–O7", "group": "OH", "length_ang": 1.812, "bond_order": 0.52, "charge": -0.91, "hydrogen_bonds_accepted": 1, "angle_from_the_leaving_atom": 176}], "imaginary_modes_counted_as_real_per_cm": ["56i"]}, {"point": "saddle 2", "what": "Between the two ends of its descents, Si2–O5 breaks.", "unstable_mode_per_cm": "158i", "that_mode_mostly_changes": ["Si2–O5"], "free_energy_at_25_C_kJ_per_mol": {"ωB97M-V": 6.0, "PBE0-D3(BJ)": 10.8, "r²SCAN-D4": 5.4, "LC-ωPBE-D3(BJ)": 12.5, "CCSD(T)": 6.8, "ωB97M-V in C-PCM": -7.4}, "energy_without_thermal_terms_by_ωB97M-V_kJ_per_mol": -50.2, "centre": "Si2", "centre's_charge": 1.79, "centre's_neighbours": [{"atoms": "Si2–O5", "group": "O(Si), which leaves", "length_ang": 2.223, "bond_order": 0.25, "charge": -1.05, "hydrogen_bonds_accepted": 1}, {"atoms": "Si2–C1", "group": "CH₃", "length_ang": 1.865, "bond_order": 0.77, "charge": -0.93, "angle_from_the_leaving_atom": 87}, {"atoms": "Si2–O3", "group": "OH", "length_ang": 1.709, "bond_order": 0.64, "charge": -0.95, "hydrogen_bonds_accepted": 0, "angle_from_the_leaving_atom": 174}, {"atoms": "Si2–O4", "group": "OH", "length_ang": 1.677, "bond_order": 0.71, "charge": -0.93, "hydrogen_bonds_accepted": 0, "angle_from_the_leaving_atom": 81}, {"atoms": "Si2–O7", "group": "OH", "length_ang": 1.677, "bond_order": 0.71, "charge": -0.93, "hydrogen_bonds_accepted": 0, "angle_from_the_leaving_atom": 81}], "other_imaginary_modes_counted_as_real_per_cm": ["40i"]}, {"point": "the products' complex", "molecules": "SiCH₆O₃ + SiH₃O⁻ + H₂O", "free_energy_at_25_C_kJ_per_mol": {"ωB97M-V": -26.6, "PBE0-D3(BJ)": -31.7, "r²SCAN-D4": -37.4, "LC-ωPBE-D3(BJ)": -23.2, "CCSD(T)": -26.0, "ωB97M-V in C-PCM": -42.2}, "energy_without_thermal_terms_by_ωB97M-V_kJ_per_mol": -82.8, "centre": "Si2", "centre's_charge": 1.83, "centre's_neighbours": [{"atoms": "Si2–O5", "group": "O(Si), which leaves", "length_ang": 3.523, "bond_order": 0, "charge": -1.09, "hydrogen_bonds_accepted": 2}, {"atoms": "Si2–C1", "group": "CH₃", "length_ang": 1.846, "bond_order": 0.8, "charge": -0.94}, {"atoms": "Si2–O3", "group": "OH", "length_ang": 1.668, "bond_order": 0.7, "charge": -0.93, "hydrogen_bonds_accepted": 0}, {"atoms": "Si2–O4", "group": "OH", "length_ang": 1.637, "bond_order": 0.79, "charge": -0.97, "hydrogen_bonds_accepted": 0}, {"atoms": "Si2–O7", "group": "OH", "length_ang": 1.646, "bond_order": 0.76, "charge": -0.95, "hydrogen_bonds_accepted": 0}]}], "barrier": {"at_25_C_kJ_per_mol": {"ωB97M-V": 52.9, "PBE0-D3(BJ)": 58.0, "r²SCAN-D4": 54.4, "LC-ωPBE-D3(BJ)": 55.7, "CCSD(T)": 56.0, "ωB97M-V in C-PCM": 46.8}, "range_over_the_methods_kJ_per_mol": 11.2, "that_range_as_percent_of_ωB97M-V's_barrier": 21, "by_ωB97M-V_it_runs": "from the reactants' complex to saddle 1", "its_parts_by_ωB97M-V_kJ_per_mol": {"energy_in_a_vacuum": 22.0, "the_continuum": 27.9, "zero_point_energy": -1.8, "thermal_enthalpy": -2.9, "minus_T_times_entropy": 7.7}, "the_same_rise_by_the_structures'_B3LYP-D4_kJ_per_mol": 65.8, "the_same_rise_in_repeats_kJ_per_mol": {"ωB97M-V/def2-QZVPPD": 53.3, "ωB97M-V by Psi4": 53.1}}, "rates": [{"celsius": 25, "barrier_by_ωB97M-V_kJ_per_mol": 52.9, "log10_of_the_rate_per_second_with_1_mol_per_L_of_etchant": {"ωB97M-V": 3.5, "PBE0-D3(BJ)": 2.6, "r²SCAN-D4": 3.3, "LC-ωPBE-D3(BJ)": 3.0, "CCSD(T)": 3.0, "ωB97M-V in C-PCM": 4.6}, "log10_of_the_dilute_rate_constant_from_the_separate_reactants_by_ωB97M-V_L_per_mol_s": 7.8}, {"celsius": 80, "barrier_by_ωB97M-V_kJ_per_mol": 54.1, "log10_of_the_rate_per_second_with_1_mol_per_L_of_etchant": {"ωB97M-V": 4.9, "PBE0-D3(BJ)": 4.1, "r²SCAN-D4": 4.6, "LC-ωPBE-D3(BJ)": 4.5, "CCSD(T)": 4.4, "ωB97M-V in C-PCM": 5.8}}], "net_reaction": {"about": "That bond's reaction with the neutral reagent, between separate molecules in the continuum with no explicit water, each at 1 mol/L but for water, which is pure. Against eight measured equilibria, ωB97M-V's net reactions are 28 kJ/mol (109%) too favourable for the four in which HF replaces a borate's OH, and 6 (47%) off on average for the rest.", "smiles": "C[Si](O)(O)O[SiH3] + O >> C[Si](O)(O)O + O[SiH3]", "free_energy_at_25_C_kJ_per_mol": {"ωB97M-V": 4.8, "PBE0-D3(BJ)": 5.0, "r²SCAN-D4": 4.0, "LC-ωPBE-D3(BJ)": 6.6, "CCSD(T)": 6.9, "ωB97M-V in C-PCM": 5.6}, "energy_without_thermal_terms_by_ωB97M-V_kJ_per_mol": 19.6}, "starts_in_the_search": 11209, "series": ["Si–OSiH₃, with OH or CH₃ on the centre, in which what changes is the number of CH₃ groups on the centre", "Si(OH)₂R–OSiH₃, in which what changes is the group R on the centre", "Si(CH₃)(OH)₂–OSiH₃ with each etchant"], "structures_ang": {"the separate cluster": ["C -0.397 -0.706 -1.971", "Si 0.187 -0.639 -0.228", "O 1.637 -1.423 -0.179", "O -0.876 -1.294 0.856", "O 0.368 0.902 0.288", "Si 0.000 2.008 1.450", "H -0.552 -1.749 -2.290", "H -1.351 -0.166 -2.078", "H 0.341 -0.245 -2.646", "H 2.095 -1.509 0.671", "H -1.137 -2.221 0.750", "H 0.542 1.575 2.761", "H 0.614 3.298 1.059", "H -1.471 2.168 1.558"], "the reactants' complex": ["C -2.349 1.480 -0.949", "Si -0.883 0.660 -0.151", "O -1.222 -0.490 0.898", "O 0.026 1.908 0.482", "O 0.055 0.031 -1.404", "Si 0.595 -1.457 -1.827", "O 0.751 -1.401 2.267", "O 2.149 0.901 1.978", "H -2.034 2.244 -1.679", "H -2.986 1.972 -0.196", "H -2.967 0.737 -1.481", "H -0.050 -1.072 1.709", "H 0.810 1.626 1.010", "H -0.525 -2.425 -1.964", "H 1.556 -1.994 -0.829", "H 1.287 -1.343 -3.135", "H 1.138 -2.124 1.754", "H 2.917 0.740 1.409", "H 1.732 0.007 2.108"], "saddle 1": ["C -1.412 0.635 1.151", "Si -0.453 -0.241 -0.189", "O -0.914 -1.784 -0.636", "O 1.145 0.172 -0.389", "O -1.040 0.535 -1.584", "Si -0.413 1.250 -2.907", "O 0.341 -1.565 1.571", "O 2.736 -0.798 1.722", "H -2.135 -0.046 1.627", "H -1.969 1.493 0.742", "H -0.738 1.005 1.939", "H -0.632 -2.352 0.106", "H 1.775 -0.103 0.310", "H -1.532 1.627 -3.809", "H 0.501 0.345 -3.655", "H 0.342 2.486 -2.566", "H -0.182 -1.384 2.364", "H 1.757 -1.148 1.791", "H 2.823 -0.125 2.413"], "intermediate 1": ["C -0.462 1.007 -1.195", "Si 0.103 -0.562 -0.317", "O 0.167 -0.563 1.388", "O 0.580 -1.958 -1.174", "O 1.830 -0.025 -0.342", "Si 2.760 0.764 0.723", "O -1.583 -1.226 -0.307", "O -3.475 0.138 0.998", "H -1.555 1.110 -1.267", "H -0.058 1.898 -0.687", "H -0.052 1.019 -2.220", "H -0.682 -0.804 1.783", "H 1.538 -1.952 -1.310", "H 2.091 1.960 1.313", "H 3.216 -0.088 1.859", "H 3.988 1.249 0.030", "H -1.622 -2.167 -0.086", "H -4.006 0.572 0.315", "H -2.778 -0.371 0.495"], "saddle 2": ["C -1.097 1.751 -0.528", "Si -1.245 0.265 0.589", "O -2.760 0.632 1.291", "O -0.373 0.229 2.020", "O 0.727 -0.388 -0.202", "Si 1.773 0.239 -1.253", "O -1.689 -1.210 -0.073", "O 1.388 -2.691 0.961", "H -0.204 2.345 -0.278", "H -1.005 1.446 -1.582", "H -1.977 2.406 -0.439", "H -3.074 -0.016 1.938", "H 0.548 -0.002 1.820", "H 1.213 0.397 -2.632", "H 2.982 -0.632 -1.393", "H 2.278 1.591 -0.859", "H -0.917 -1.604 -0.510", "H 2.262 -2.934 0.622", "H 1.170 -1.825 0.508"], "the products' complex": ["C 2.737 1.644 -0.663", "Si 1.073 0.899 -0.370", "O 0.488 0.133 -1.732", "O 1.163 -0.176 0.861", "O -1.118 -1.241 1.371", "Si -1.563 -2.499 0.472", "O -0.006 2.105 -0.074", "O -2.271 1.067 0.983", "H 3.468 0.866 -0.937", "H 3.104 2.156 0.241", "H 2.698 2.380 -1.482", "H 0.870 -0.732 -1.944", "H 0.279 -0.640 1.096", "H -2.025 -3.670 1.284", "H -2.695 -2.177 -0.457", "H -0.454 -3.014 -0.395", "H -0.888 1.811 0.283", "H -2.969 0.949 0.322", "H -1.889 0.140 1.139"]}, "run_times": ["search by a learned potential (OrbMol-v2) plus a model of solvation, 3 runs (11 to 19 atoms): 84 to 2,553 s each on 16 vCPUs (AMD EPYC, Intel Xeon).", "convergence of saddles, with the descents to their ends, by B3LYP-D4 in C-PCM water, in PySCF, 2 runs (19 atoms): 359 to 491 s each on 8 vCPUs (AMD EPYC).", "relaxation of the lowest candidates by B3LYP-D4 in C-PCM water, in PySCF, 3 runs (19 atoms): 180 to 256 s each on 8 vCPUs (AMD EPYC, Intel Xeon).", "vibrations by B3LYP-D4 in C-PCM water, in PySCF, 5 runs (19 atoms): 256 to 378 s each on 16 vCPUs (AMD EPYC, Intel Xeon).", "relaxation of the lowest candidates by B3LYP-D4 in C-PCM water, in PySCF, 5 runs (3 to 14 atoms): 17 to 193 s each on 4 vCPUs (AMD EPYC).", "vibrations by B3LYP-D4 in C-PCM water, in PySCF, 5 runs (3 to 14 atoms): 7 to 393 s each on 4 vCPUs (AMD EPYC).", "search by a learned potential (OrbMol-v2) plus a model of solvation, 3 runs (3 to 6 atoms): 10 to 234 s each on 4 vCPUs (AMD EPYC).", "def2-TZVPD single points in PySCF, in four functionals in SMD water, and in ωB97M-V also in C-PCM and a vacuum, 10 runs (3 to 19 atoms): 18 to 376 s each on 4 vCPUs (AMD EPYC, Intel Xeon).", "ωB97M-V/def2-QZVPPD single point in SMD water, in PySCF, 5 runs (19 atoms): 159 to 250 s each on 8 vCPUs (AMD EPYC, Intel Xeon).", "ωB97M-V/def2-QZVPPD single point in SMD water, in PySCF, 2 runs (5 to 14 atoms): 13 to 111 s each on 4 vCPUs (AMD EPYC)."]}